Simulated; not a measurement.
{"formula": "Ge3N4", "space_group": "P6_3/m", "property": "Bader charges", "method": {"name": "r²SCAN, with Bader's analysis of the density", "program": "our DFT code", "known_error": "In our tests on over 100 crystals, our DFT code's and VASP's mean charges of an element differed by 0.01 e in the median, and by about 0.3 e at most, in perchlorates, where our DFT code's match a calculation with all the electrons."}, "notes": ["A Bader charge is not an oxidation state: in a salt it's usually smaller, and in an alloy it also counts how the atoms share the space.", "Our own script averages the atoms' charges, and gives any maximum of the density on a bond between two like atoms of a non-metal or metalloid to those atoms.", "The remaining notes are on the crystal's structure and ground state.", "The gap in r²SCAN is typically 20 to 30% too narrow, by our tests."], "values": {"mean_charges_e": {"Ge": 2.2, "N": -1.65}, "mean_basin_volumes_Å3": {"Ge": 8.5, "N": 15.0}}, "structure": {"cell": {"a": 8.043, "c": 3.08}, "sites": [["Ge", "6h", 0.1713, 0.4063, 0.25], ["N", "2c", "1/3", "2/3", 0.25], ["N", "6h", 0.3306, 0.3028, 0.25]], "relaxed_in": "r²SCAN", "starting_structure": "a calculated one from the Materials Project"}, "ground_state": {"method": "r²SCAN", "program": "our DFT code", "energy_above_hull_meV_per_atom": 0, "magnetic_order": "none"}, "run_times": {"this_property": ["Our DFT code, r²SCAN single point with Bader charges (14 atoms, 300 k-points): 19 s on 4 vCPUs (Intel Xeon)."]}}